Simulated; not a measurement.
{"formula": "MgHgCd2S4", "space_group": "I-42m", "property": "point defect", "of": {"defect": "Al on Mg's site"}, "method": {"name": "r²SCAN+rVV10 supercell at one k-point, searched from several starting structures in PBEsol, corrected for its size, and set against HSE06's band edges", "program": "VASP 6.6.1, with our DFT code for the band edges and the permittivity, and pydefect 0.10.1 for the correction", "known_error": "Twenty donors' levels were 0.15 eV from measured ones on average, but the seven deeper than 0.1 eV were 0.4 off and the worst 1.4; formation energies were 0.5 eV off for Schottky and Frenkel pairs, nearly all in halides, and a like calculation of neutral oxygen vacancies was 0.8 eV off."}, "notes": ["Charges from +1 to −1 were calculated, in a supercell of 48 atoms whose images lie 10.9 Å apart. There, at one mean-value k-point, away from Γ, VASP relaxed eight defect structures with PBEsol, and then, with r²SCAN+rVV10, the best at each charge that the defect held. A relaxation stops, often at its first step in the second functional, once it is predicted to gain under 4 meV more in the first or 8 meV in the second, and that gain is counted. One that runs out of steps may have up to 50 meV left. The size correction (after Kumagai and Oba) uses a static permittivity of 9.7 to 10.7 by axis.", "Only the nearest neighbours are listed, so longer bonds may be left out.", "The remaining notes are on the crystal's structure and ground state.", "The gap in r²SCAN+rVV10 is typically 20 to 30% too narrow, by our tests."], "structure": {"cell": {"a": 5.8, "c": 11.644}, "sites": [["Mg", "2a", 0, 0, 0], ["Hg", "2b", 0, 0, 0.5], ["Cd", "4d", 0, 0.5, 0.25], ["S", "8i", 0.2409, 0.2409, 0.1227]], "relaxed_in": "r²SCAN+rVV10", "starting_structure": "a calculated one from the Alexandria database"}, "values": {"host_band_gap_eV": 2.21, "stable_charges": [1, 0], "transition_levels": [{"charges": "+1/0", "above_valence_band_eV": 2.19, "below_conduction_band_eV": 0.03, "kind": "shallow donor"}], "formation_energy_with_fermi_level_at_valence_band_top_eV": {"+1": -1.56, "0": 0.63, "-1": 3.61}, "formation_energy_with_fermi_level_in_mid_gap_eV": -0.45, "growth_for_these_energies": {"favours_the_defect": "most", "chemical_potentials_from_elements_at_0_K_eV": {"Al": -2.53, "Mg": -2.92}, "in_equilibrium_with": ["the phases into which the crystal would decompose, in its place", "elemental Hg", "solid CdS from the Materials Project", "solid HgS from the Materials Project", "solid CdAl₂S₄ from the Materials Project"]}}, "ground_state": {"method": "r²SCAN+rVV10", "program": "our DFT code", "energy_above_hull_meV_per_atom": 29, "magnetic_order": "none"}, "notes_on_the_results": {"notes": ["Aligned by the mean electrostatic potential, HSE06's valence-band top lies 0.38 eV below r²SCAN+rVV10's, and its conduction-band bottom 0.25 eV above r²SCAN+rVV10's, whose gap is 1.59 eV with the supercell's settings. These values leave out spin–orbit coupling, which hardly changes the ground state's gap. Unless it is said below, a deep level stays put while those edges move, so its depth changes by that edge's shift.", "The level (+1/0) is shallow: no deeper state of its electron was found by a search that began in PBEsol, and a hydrogen-like model with a calculated band mass of 0.19 free-electron masses binds it by roughly 0.026 eV. No negative state was found to be stable in the gap (though the crossing (+1/−1) lies only 0.37 eV inside the conduction band).", "At a charge of +1, it has 4 S at 2.27 Å, where Mg had 4 S at 2.44 Å.", "At a charge of −1 it or the atoms near it can rearrange, but the best such structure that was found misses being stable by 0.77 eV where it comes nearest: it has 4 S at 2.19 to 2.28 Å, where Mg had 4 S at 2.44 Å, and one Hg atom has moved 1.4 Å off its site.", "These energies put the crystal 29 meV per atom above its competing phases of other formulas, which is within the functional's error, so it is taken as level with them, which narrows the chemical potentials' range or fixes them.", "At a charge of −1 the extra electrons spread widely from each of the search's usual starting structures that settled in PBEsol, whose conduction band lies too low. So three distorted starting structures were relaxed again at a k-point where that band lies 0.58 eV higher. The lowest structure that kept those electrons localised was relaxed in r²SCAN+rVV10 at the usual k-point, and kept them there too.", "With the Fermi level less than 1.56 eV above the valence-band top its energy is below zero, so it would form until it had pushed the Fermi level back."]}, "run_times": {"this_property": ["Our DFT code, r²SCAN single point, 2 runs (8 atoms): 6 s (75 k-points) and 14 s (200 k-points) on 4 vCPUs (Intel Xeon 6975P-C).", "Our DFT code, r²SCAN single point with band energies, 3 runs (8 atoms): from 8 s (75 k-points, bands at 3 k-points) to 12 s (75 k-points, bands at 49 k-points) on 4 vCPUs, summing to 30 s.", "Our DFT code, HSE06 single point (8 atoms, 75 k-points): 26 s on 16 vCPUs (AMD EPYC).", "Our DFT code, r²SCAN DFPT Γ-point phonons, permittivity and Born charges with their ground state (8 atoms, 75 k-points, further k-points of its own for the field's response): 33 s on 16 vCPUs (AMD EPYC).", "pydefect, finite-size charge corrections, 12 runs: 2 to 4 s each on 4 vCPUs (AMD EPYC), summing to 29 s.", "Its runs, timed or not, include those on the perfect crystal, and any on an element, but not those behind its hull of competing phases."]}}